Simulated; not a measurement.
{"formula": "CdAl2S4", "space_group": "I-4", "property": "large polarons", "method": {"name": "r²SCAN, by Fröhlich's model and Feynman's solution of it, from the band masses, the Born charges and the vibrations at Γ", "program": "dft", "known_error": "In our tests on six simple semiconductors and halides, the electrons' coupling lay within 20% of the value that follows from measurements in five (listed by Devreese, arXiv:cond-mat/0004497) and was half of it in CuCl (whose measured phonon we took from memory), and holes, edges of d or f bands and compounds of Pb, Bi or Po weren't tested."}, "notes": ["Masses are in electron masses, at the polar phonons' energy from each band edge, and α is the Fröhlich coupling. The model leaves out short-range forces, which can trap a carrier whatever its α.", "Here k is in the reciprocal vectors of the cell that is given.", "The remaining notes are on the crystal's structure and ground state.", "The gap in r²SCAN is typically 20 to 30% too narrow, by our tests."], "structure": {"cell": {"a": 5.597, "c": 10.163}, "sites": [["Cd", "2a", 0, 0, 0], ["Al", "2b", 0, 0, 0.5], ["Al", "2c", 0, 0.5, 0.25], ["S", "8g", 0.2361, 0.2202, 0.6339]], "relaxed_in": "r²SCAN", "starting_structure": "a measured one from the Crystallography Open Database"}, "values": {"electron_frohlich_coupling": 0.873, "electron_polaron_binding_meV": 35, "electron_polaron_mass_m_e": 0.34, "hole_frohlich_coupling": null, "hole_polaron_binding_meV": null, "hole_polaron_mass_m_e": null, "mean_longitudinal_polar_phonon_meV": 40}, "ground_state": {"method": "r²SCAN", "program": "dft", "energy_above_hull_meV_per_atom": 0, "magnetic_order": "none"}, "notes_on_the_results": {"notes": ["ε∞ is 4.65 and ε₀ is 7.62, and 1/ε∞ − 1/ε₀, as a mean over directions, is 0.0838. The longitudinal polar modes that screen most lie between 12 and 62 meV. One mean stands for them only roughly.", "Electrons, at Γ: the conductivity mass is 0.29, and α uses ⟨√m⟩² = 0.29. Summed over the polar modes, α is 0.87, and with a mean phonon of 40 meV the length √(ħ/2mω) is 18.1 Å. The polaron is bound by 35.4 meV, and its mass is 0.34.", "Holes, at a point near k = (0.13, 0.55, 0): the conductivity mass is 2.2, and α uses ⟨√m⟩² = 2.4. Summed over the polar modes, α is 2.51, and with a mean phonon of 40 meV the length √(ħ/2mω) is 6.3 Å. The polaron is bound by 104 meV, and its mass is 3.9. With the band's anisotropy, the coupling is taken to add to the polaron's mass as α = 2.80 would in a round band. By direction and band, the masses run from about 1.3 to 5.1 or more, so one mass stands for them only roughly. None of these numbers for the holes counts as a value, since in r²SCAN another valley at the zone-boundary point k = (0.5, 0.5, 0), or a flat stretch of the band, lies within 0.05 eV of their edge, and the model leaves that out."]}, "run_times": {"this_property": ["r²SCAN DFPT Γ-point phonons, permittivity and Born charges with their ground state (7 atoms, 4×4×4 k-mesh, further k-points of its own for the field's response): 22 s on 16 vCPUs (AMD EPYC).", "r²SCAN single point with band energies, 5 runs (7 atoms, 4×4×4 k-mesh): from 6 s (bands at 8 k-points) to 17 s (bands at 197 k-points) on 4 vCPUs (AMD EPYC), summing to 48 s.", "Together these used 9.1 vCPU-minutes."]}}